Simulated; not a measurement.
{"formula": "Lu3AlO6", "space_group": "Cmc2_1", "property": "point defect", "of": {"defect": "interstitial Lu"}, "method": {"name": "r²SCAN supercell at one k-point, searched from several starting structures in PBEsol, corrected for its size, and set against HSE06's band edges", "program": "VASP 6.6.1, with our DFT code for the band edges and the permittivity, and pydefect 0.10.1 for the correction"}, "notes": ["Charges from +3 to −3 were calculated, in a supercell of 80 atoms whose images lie 10.1 Å apart. There, at one mean-value k-point, away from Γ, VASP relaxed 23 defect structures with PBEsol, and then, with r²SCAN, the best at each charge that the defect held. A relaxation stops, often at its first step in the second functional, once it is predicted to gain under 4 meV more in the first or 8 meV in the second, and that gain is counted. One that runs out of steps may have up to 50 meV left. The size correction (after Kumagai and Oba) uses a static permittivity of 12.8 to 13.6 by axis.", "The remaining notes are on the crystal's structure and ground state.", "The gap in r²SCAN is typically 20 to 30% too narrow, by our tests."], "caution": "Some of these results are doubtful; see the notes after them.", "structure": {"cell": {"a": 8.642, "b": 10.806, "c": 5.269}, "sites": [["Lu", "4a", 0, 0.1023, 0], ["Lu", "8b", 0.192, 0.3947, 0.0486], ["Al", "4a", 0, 0.3049, 0.5818], ["O", "4a", 0, 0.2852, 0.2499], ["O", "4a", 0, 0.4572, 0.7091], ["O", "8b", 0.1553, 0.2367, 0.7508], ["O", "8b", 0.1609, 0.0178, 0.2749]], "relaxed_in": "r²SCAN", "starting_structure": "a calculated one from the Materials Project"}, "values": {"host_band_gap_eV": 5.79, "stable_charges": [3, 1, 0, -2], "transition_levels": [{"charges": "+3/+1", "above_valence_band_eV": 3.99, "below_conduction_band_eV": 1.8}, {"charges": "+1/0", "above_valence_band_eV": 5.32, "below_conduction_band_eV": 0.47}, {"charges": "0/-2", "above_valence_band_eV": 5.5, "below_conduction_band_eV": 0.29}], "formation_energy_with_fermi_level_at_valence_band_top_eV": {"+3": -4.85, "+2": -0.76, "+1": 3.13, "0": 8.45, "-1": 14.26, "-2": 19.45, "-3": 25.56}, "formation_energy_with_fermi_level_in_mid_gap_eV": 3.84, "growth_for_these_energies": {"favours_the_defect": "most", "chemical_potentials_from_elements_at_0_K_eV": {"Lu": -1.36}, "in_equilibrium_with": ["the phases into which the crystal would decompose, in its place", "solid Lu₂O₃ from the Materials Project", "solid Lu₃Al₅O₁₂ from the Materials Project", "solid LuAl₃ from the Materials Project"]}, "opposite_growth": {"chemical_potentials_from_elements_at_0_K_eV": {"Lu": -8.0}, "in_equilibrium_with": ["the phases into which the crystal would decompose, in its place", "O₂ gas at 1000 K and 1 bar", "solid Lu₂O₃ from the Materials Project"], "adds_to_formation_energy_eV": 6.64}, "unpaired_electrons": {"+3": 0, "+1": 0, "0": 1, "-2": 1}, "capture_of_a_carrier": {"charge_before": 1, "captures": "hole", "zero_phonon_line_eV": 3.89, "relaxation_energy_eV": 1.16, "mean_phonon_energy_meV": 60, "huang_rhys_factor": 19.1, "classical_barrier_to_nonradiative_capture_eV": 1.61, "emission_peak_if_radiative_eV": 2.73, "emission_width_at_300_K_eV": 0.69}}, "ground_state": {"method": "r²SCAN", "program": "our DFT code", "energy_above_hull_meV_per_atom": 30, "magnetic_order": "none"}, "notes_on_the_results": {"notes": ["Aligned by the mean electrostatic potential, HSE06's valence-band top lies 0.89 eV below r²SCAN's, and its conduction-band bottom 0.22 eV above r²SCAN's, whose gap is 4.67 eV with the supercell's settings. Unless it is said below, a deep level stays put while those edges move, so its depth changes by that edge's shift.", "The level (+3/+1) takes more than one electron at once (negative U), and there the charge +2 lies 0.10 eV higher. The level (0/−2) takes more than one electron at once (negative U), and there the charge −1 lies 0.31 eV higher.", "At a charge of +3, it has 7 O at 2.13 to 2.27 Å and 1 Al at 2.49 Å. At a charge of +1, it has 5 O at 2.02 to 2.34 Å, and one Al atom has moved 1.6 Å away from it. At a charge of 0, with one unpaired electron and 63% of the atoms' spin on four Lu, it has 5 O at 2.03 to 2.33 Å, and one Al atom has moved 1.5 Å away from it. At a charge of −2, with one unpaired electron and 55% of the atoms' spin on two Lu, it has 7 O at 2.18 to 2.37 Å, and one Al atom has moved 1.0 Å away from it.", "These energies put the crystal 30 meV per atom above its competing phases of other formulas, which is within the functional's error, so it is taken as level with them, which narrows the chemical potentials' range or fixes them. From its element at 0 K, whatever else that would form, it costs 1.36 eV less.", "At a charge of +1 the defect can capture a hole from the valence-band top, which frees 3.89 eV. The atoms then move, by 4.0 amu^½ Å in mass-weighted distance, and give 1.16 eV to phonons, so the emission peaks at 2.73 eV. Of that relaxation, 0.30 eV is the correction for the cell's size, mostly for the ions' polarisation beyond it. The motion and its forces are only those within the cell. By the forces that set off that motion, the phonons' mean energy is 60 meV, and so the Huang–Rhys factor is 19. That makes the band 0.62 eV wide at half its height in the cold, and 0.69 eV at 300 K. The two states' parabolas cross 1.6 eV up, which is the classical barrier to capture without light. Any error in HSE06's gap passes into these energies. This capture is at the level (+2/+1), 3.89 eV above the valence-band top and 1.90 eV below the conduction-band bottom. That isn't among the levels above, since the state at a charge of +2 misses being stable by 0.10 eV where it comes nearest. In that state, with one unpaired electron and 47% of the atoms' spin on one Al and one Lu, it has 5 O at 2.01 to 2.34 Å, and one Al atom has moved 1.6 Å away from it. Stiff modes rule the phonons' mean energy, so the Huang–Rhys factor is a lower bound. In our tests in GaN, this method's emission peaks were 0.15 to 0.9 eV too low.", "That near the conduction-band bottom, and at so high a charge, (0/−2) may not lie in the gap at all, given the error of the correction for the cell's size.", "O₂ is taken as no richer than at 1000 K and 1 bar, and all else is at 0 K. With the Fermi level less than 1.62 eV above the valence-band top its energy is below zero, so it would form until it had pushed the Fermi level back.", "The size correction reaches 1.7 eV, so the energy at a charge of +3 is less sure. By this method, the last electron at a charge of −2 is bound hardly more deeply, if at all, than one that traps itself in the perfect crystal, which gains 0.30 eV with its self-interaction avoided. So it may belong or pass to the host, and that charge may not be stable. Each charge's spin was chosen at a k-point that splits degenerate levels, and in PBEsol unless another came close there, so a higher one may be the true one. Only its likeliest places were calculated, so a lower one may have been missed. Only the nearest neighbours are listed, so longer bonds may be left out. HSE06 often makes so wide a gap too narrow, by a few tenths of an eV or, in the widest, by over 2 eV, so levels may lie further from one edge or both than is given, and one just inside the true gap may be missed. The edges' error also passes into the formation energies of charged states, and of those with a shallow or localised carrier."], "on_the_method": {"known_error": "This sort of defect wasn't checked systematically, but donors' levels deeper than 0.1 eV were 0.4 eV from measured ones on average, and anion vacancies' 0.6 eV; formation energies were 0.5 eV off for Schottky and Frenkel pairs, nearly all in halides, and a like calculation of neutral oxygen vacancies was 0.8 eV off."}}, "run_times": {"this_property": ["Our DFT code, r²SCAN single point (20 atoms, 48 k-points): 12 s on 4 vCPUs (AMD EPYC).", "Our DFT code, HSE06 single point with band energies (20 atoms, 36 k-points, bands at 1 k-point): 77 s on 16 vCPUs (AMD EPYC).", "Our DFT code, r²SCAN single point with band energies (20 atoms, 90 k-points, bands at 4 k-points): 28 s on 4 vCPUs (AMD EPYC).", "Our DFT code, r²SCAN DFPT Γ-point phonons, permittivity and Born charges with their ground state (20 atoms, 48 k-points, further k-points of its own for the field's response): 64 s on 16 vCPUs (AMD EPYC).", "pydefect, finite-size charge corrections, 28 runs: 1 to 4 s each on 4 vCPUs (AMD EPYC), summing to 74 s.", "Its runs, timed or not, include those on the perfect crystal, and any on an element, but not those behind its hull of competing phases."]}}